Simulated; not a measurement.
{"formula": "KIO4", "space_group": "I4_1/a", "property": "relaxed structure and ground state", "method": {"name": "B3LYP", "program": "dft", "in_general": "The crystal is relaxed with density functional theory in a plane-wave PAW code, using B3LYP, a hybrid functional that was fitted to molecules, with a fifth of exact exchange, with spin. DFT starts from a learned potential's guess (PET-MAD or PET-OMat) where that lies near the starting structure, and from the starting structure too where the guess goes far. A few collinear magnetic orders are tried wherever a moment survives, and the relaxation keeps the starting symmetry unless such an order lowers it. All this is at 0 K, for perfectly ordered crystals, without zero-point energy, spin–orbit coupling, a Hubbard U or long-range dispersion forces. Here r²SCAN relaxes each crystal first and searches its magnetic orders. B3LYP then relaxes it again on a coarser k-mesh, and its energy is corrected to the usual mesh by the change that r²SCAN shows between the two. In HSE06, where we tested it, that leaves an error of about 2 meV per atom in an insulator, and up to 20 in a metal. Where both functionals give a crystal no moments and a gap of over 0.15 eV, and r²SCAN shows that the coarser mesh displaces its structure, that is corrected in the same way."}, "structure": {"origin_choice": 2, "cell": {"a": 5.859, "c": 12.874}, "sites": [["K", "4a", 0, 0.25, 0.125], ["I", "4b", 0, 0.25, 0.625], ["O", "16f", 0.1272, 0.0328, 0.7024]], "relaxed_in": "B3LYP", "starting_structure": "a calculated one from the Materials Project", "before_relaxation": {"space_group": "I4_1/a", "origin_choice": 2, "cell": {"a": 5.732, "c": 12.448}, "sites": [["K", "4a", 0, 0.25, 0.125], ["I", "4b", 0, 0.25, 0.625], ["O", "16f", 0.1337, 0.0309, 0.7048]]}}, "values": {"volume_Å3_per_atom": 18.41, "density_g_per_cm3": 3.46, "formation_energy_eV_per_atom": -0.617, "band_gap_eV": 4.6, "least_direct_gap_eV": 4.62, "magnetic_order": "none"}, "notes_on_the_results": {"notes": ["Relaxed KIO₄: space group I4_1/a, 12 atoms in the primitive cell, 18.41 Å³ per atom, 3.46 g/cm³", "Neighbours: K has 8 O (4 at 2.87 and 4 at 2.92 Å) [KO₈ triangular dodecahedron]. I has 4 O at 1.78 Å [IO₄ tetrahedron]. O has 1 I at 1.78 Å and 2 K at 2.87 and 2.92 Å.", "Formation energy: −0.617 eV per atom, from bcc K (space group Im-3m), solid I₂ (space group Cmce) and O₂ molecules.", "Magnetism: no moments.", "r²SCAN had relaxed the crystal to 17.16 Å³ per atom.", "Band gap (B3LYP): 4.60 eV, indirect, from a point near k = (0.16, 0.21, 0) to Γ. At their nearest, the two edges' k-points lie 0.28 Å⁻¹ apart. The least direct gap is 4.62 eV, at Γ. On this structure r²SCAN's gap is 3.14 eV, and its least direct gap is 3.16 eV. Here k is in the reciprocal axes of the conventional cell."]}, "run_times": {"this_calculation": ["r²SCAN single point, 4 runs (12 atoms): from 3 s (16 k-points) to 28 s (4×4×4 k-mesh, spin-polarised) on 4 vCPUs (Intel Xeon), summing to 50 s.", "r²SCAN relaxation (12 atoms, 4×4×4 k-mesh, 6 steps): 40 s on 4 vCPUs (Intel Xeon).", "B3LYP relaxation (12 atoms, 16 k-points, 6 steps): 39 s on 16 vCPUs (AMD EPYC).", "r²SCAN single point with band energies, 2 runs (12 atoms, 4×4×4 k-mesh): 9 s (bands at 13 k-points) and 18 s (bands at 63 k-points) on 4 vCPUs (Intel Xeon).", "B3LYP single point with band energies (12 atoms, 32 k-points, bands at 1 k-point): 16 s on 16 vCPUs (AMD EPYC).", "Together these used 22 vCPU-minutes."]}}